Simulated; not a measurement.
{"property": "migration barrier of a dopant or an impurity", "host": "MgO", "host_structure": "rock-salt", "guest": "Al", "defect": "interstitial Al", "charge": 3, "unpaired_electrons": 0, "choice_of_charge": "A rough first look in r²SCAN tried the charges +3 and +1. This one was taken as the lowest of those over part of the gap. It needn't be the stable one at a given Fermi level.", "definition": "The highest point of the lowest path that was found on which the guest can travel without end in at least one direction, counted from the defect's lowest form (a form is a relaxed local minimum), at a fixed charge and spin. As for diffusion in equilibrium, the path needn't pass through that form, though a guest that starts there has to get out of it first. The guest may take a host atom's site while that atom stays beside it (within 3.3 Å for the lowest form, unless the path has a lower one, and about 4.7 Å on the way, or 0.3 Å more in the larger cell). It leaves out the energy to form the defect, and any trapping at others.", "method": "Plane-wave PAW DFT in our DFT code, on the host's r²SCAN lattice, with the supercell fixed and all atoms free. Forms were relaxed from many starts and joined by climbing-image elastic bands, in r²SCAN at 420 eV, in 128 sites with one mean-value k-point. The search then went on from its low forms and hops in 250 sites with the Γ point. In all it took 72 relaxations and 53 bands in r²SCAN. r²SCAN's barrier is from single points on the deciding structures, at 520 eV with one mean-value k-point. HSE06's adds to each of those the change from r²SCAN to HSE06 in the 128-site cell, where both relaxed the forms and the bands. HSE06 had no search of its own. The barrier has no spin polarisation. Single points at 420 eV, with the searches' k-points, then tested the lowest form and the highest saddle against r²SCAN's triplet and, if that lay under 2.5 eV above, against a start with opposite spins. Warnings about magnetism can come from those. A charged cell has a uniform background, and no correction, which would nearly cancel in a barrier. There is no zero-point, thermal, spin–orbit or added dispersion term.", "known_errors": "Against measured barriers of interstitials, r²SCAN missed 13 in covalent semiconductors, mostly silicon, by 0.11 eV on average (at worst 0.75 too low); 5 of H, Li and He in TiO₂, SnO₂ and In₂O₃ by 0.42 eV on average (at worst 1.15 too low); and 10 loosely measured ones, most in nitrides, by 0.43 eV on average (at worst 1.15 too low). HSE06 did about as well. None was of a halogen or in HfO₂, ZrO₂ or Al₂O₃, and a measured barrier can include trapping or be along a harder direction. The search can miss a lower form or path. A second one, with other random starts and twice the effort, moved 3 of 97 barriers by over 0.1 eV. VASP, on the same structures, came within 0.02 eV of 18 r²SCAN barriers of closed-shell defects in hosts with a gap, on average, and 0.11 at worst.", "migration_barrier_eV": {"r2SCAN": 1.2, "HSE06": 1.22}, "r2SCAN_barrier_is_for_travel": "in all three dimensions", "directions": {"about": "These are r²SCAN's as relaxed, and those by extent count from form A. Directions and planes are in the conventional cell, and stand for their equivalents, which together may span more dimensions than one path does. All but the lowest had a lighter search, and so are upper bounds.", "r2SCAN_barriers_by_extent_of_travel_eV": {"in all three dimensions": 1.2}}, "path": {"about": "Structures and energies here are r²SCAN's as relaxed, before the final single points, and energies count from form A. A letter stands for all of a form's copies by symmetry, and a hop may be taken either way. Up to five of the lowest forms are listed, with those on the path. Other atoms than those named may lie well off their sites.", "forms": {"A": {"r2SCAN_energy_eV": 0.0, "is": "Al between the sites. Nearest to the guest are 4 O at 1.72 Å."}, "B": {"r2SCAN_energy_eV": 0.79, "is": "Al 0.6 Å from a site of Mg, with a displaced Mg atom 2.4 Å from it. Nearest to the guest are 4 O at 1.76 to 1.97 Å."}}, "hops": [{"hop": 1, "between": ["A", "B"], "largest_moves": "Al by 1.3 Å and Mg by 1.3 Å", "r2SCAN_energies_along_it_eV": [0.0, 0.53, 1.2, 0.9, 0.79], "is_the_highest": true}, {"hop": 2, "between": ["B", "B"], "largest_moves": "Mg by 1.9 Å", "r2SCAN_energies_along_it_eV": [0.79, 0.82, 0.86, 0.88, 0.85, 0.79]}], "a_sequence_of_hops_that_repeats": [1, 2, 1], "at_the_highest_saddle": "Nearest to the guest are 3 O at 1.71 Å."}, "r2SCAN_as_relaxed_by_sites_in_the_supercell_eV": {"128": 1.25, "250": 1.2, "128, for the larger cell's form and saddle": 1.25}, "structures": {"about": "The cells are the host's r²SCAN ones. The atoms are those within 4.5 Å of the guest, in Å from it, as r²SCAN relaxed them. The saddle needn't lie beside the lowest form.", "space_group": "Fm-3m (225)", "conventional_cell_ang": [[4.204, 0.0, 0.0], [0.0, 4.204, 0.0], [0.0, 0.0, 4.204]], "supercell_ang": [[0.0, 10.511, 10.511], [10.511, 0.0, 10.511], [10.511, 10.511, 0.0]], "lowest_form": ["Al 0.00 0.00 0.00", "O 0.99 0.99 -0.99", "O 0.99 -0.99 0.99", "O -0.99 -0.99 -0.99", "O -0.99 0.99 0.99", "Mg -1.35 -1.35 1.35", "Mg 1.35 1.35 1.35", "Mg -1.35 1.35 -1.35", "Mg 1.35 -1.35 -1.35", "O 1.06 3.21 1.06", "O 3.21 -1.06 -1.06", "O -1.06 -1.06 3.21", "O 3.21 1.06 1.06", "O 1.06 1.06 3.21", "O -1.06 3.21 -1.06", "O 1.06 -3.21 -1.06", "O -1.06 1.06 -3.21", "O -1.06 -3.21 1.06", "O 1.06 -1.06 -3.21", "O -3.21 1.06 -1.06", "O -3.21 -1.06 1.06", "Mg 1.06 3.23 -1.06", "Mg 1.06 -1.06 3.23", "Mg 3.23 -1.06 1.06", "Mg -1.06 1.06 3.23", "Mg 3.23 1.06 -1.06", "Mg -1.06 3.23 1.06", "Mg 1.06 -3.23 1.06", "Mg 1.06 1.06 -3.23", "Mg -1.06 -3.23 -1.06", "Mg -3.23 1.06 1.06", "Mg -1.06 -1.06 -3.23", "Mg -3.23 -1.06 -1.06"], "highest_saddle": ["Al 0.00 0.00 0.00", "O 1.51 -0.56 0.57", "O -0.57 1.51 0.57", "O -0.57 -0.56 -1.51", "O 1.40 1.41 -1.40", "Mg -1.44 -1.43 1.44", "Mg 1.70 -0.66 -1.70", "Mg 1.70 1.71 0.66", "Mg -0.66 1.71 -1.70", "O -0.54 -2.75 0.54", "O -2.76 -0.54 0.54", "O -0.54 -0.54 2.76", "Mg -0.58 -2.74 -1.54", "Mg 1.54 -2.74 0.58", "Mg -2.75 -0.58 -1.54", "Mg 1.54 -0.58 2.75", "Mg -2.75 1.54 0.58", "Mg -0.58 1.54 2.75", "O 1.52 -2.67 -1.52", "O -2.67 1.53 -1.52", "O 1.52 1.53 2.67", "Mg -0.59 -0.59 -3.69", "Mg 3.69 -0.59 0.59", "Mg -0.59 3.69 0.59", "O 1.52 -0.58 -3.65", "O 3.65 -0.58 -1.52", "O -0.59 1.52 -3.65", "O 3.65 1.52 0.59", "O -0.59 3.65 -1.52", "O 1.52 3.65 0.59", "O -2.69 -2.69 -1.53", "O 1.53 -2.69 2.69", "O -2.69 1.53 2.69", "Mg -2.92 -2.91 0.42", "Mg -0.42 -2.91 2.92", "Mg -2.92 -0.42 2.92", "Mg 1.52 1.52 -3.66", "Mg 3.66 1.52 -1.52", "Mg 1.52 3.66 -1.52", "O -2.58 -2.57 2.58"]}, "warnings_in_any_run_including_those_set_aside": {"cutoff_below_recommended": "The cutoff of 420 eV is below the recommended 500 eV.", "neb_end_point": "The first end point is at least 0.758 eV higher than another geometry on the same side of the energy maximum, so the barrier from this end point is underestimated.", "lost_moment": "An atom or the cell lost its initial magnetic moment."}, "run_times": ["a first look at one charge, with several r²SCAN relaxations side by side, in our DFT code (129 atoms): 158 s on 16 vCPUs (AMD EPYC).", "a stretch of the search, which is many r²SCAN relaxations and elastic bands, in our DFT code, 2 runs (129 to 251 atoms): 1,184 to 5,715 s each on 16 vCPUs (AMD EPYC, Intel Xeon).", "r²SCAN single point, in our DFT code, 2 runs (129 atoms): 25 to 27 s each on 16 vCPUs (AMD EPYC).", "r²SCAN single point, at the higher cutoff and on the finer mesh, in our DFT code, 3 runs (251 atoms): 54 to 65 s each on 16 vCPUs (AMD EPYC).", "relaxations in r²SCAN and then in HSE06, in our DFT code (129 atoms): 94 s on 16 vCPUs (AMD EPYC).", "elastic bands in r²SCAN and then in HSE06, with their ends' relaxations, in our DFT code, 2 runs (129 atoms): 363 to 601 s each on 16 vCPUs (AMD EPYC).", "HSE06 single point, in our DFT code (129 atoms): 99 s on 16 vCPUs (AMD EPYC).", "r²SCAN single points that test a closed shell against spin-polarised states, in our DFT code, 3 runs (129 to 251 atoms): 61 to 78 s each on 16 vCPUs (AMD EPYC)."]}